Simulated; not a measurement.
{"step": "Al(N(CH3)2)(Me-amd)* → Al(Me-amd)* + N(CH3)2*", "abbreviations": {"Me-amd": "N,N'-dimethylacetamidinate, C4H9N2"}, "face": "η₂-CuAl(001)", "about": "Part of a network of reactions for the thermal atomic layer deposition of CuAl on itself. The slab was cut from the crystal at rev-vdW-DF2's lattice (a = 12.064, b = 4.085, c = 6.914 Å), and is 11.3 Å thick, with its lowest 70% of atoms held and Al and Cu outermost. That cell is monoclinic, with β = 124.9°. In rev-vdW-DF2 it had the lowest surface energy of 43 endings of 6 low-index faces that aren't polar, each in its smallest cell, at chemical potentials midway between those of the film's equilibria with its two neighbouring solids. In rev-vdW-DF2's tests of this slab with Cl, CO and an adatom, a finer k-mesh than the energies' moved an energy of adsorption by up to 0.02 eV (1.6%), a wider cell (where the site was the same) by 0.01 eV (1.1%), and more held layers by 0.05 eV (3.6%), where the percentages are of those energies' mean size. The film is taken to be this form of the crystal, though it may grow in another, or be amorphous.", "method": "Plane-wave PAW DFT in our DFT code. rev-vdW-DF2 made the structures and vibrations, from starts that learned potentials proposed, and r²SCAN+rVV10, optB88-vdW and RPBE are single points on those structures. optB88-vdW is close kin to rev-vdW-DF2, so their agreement shows little, and RPBE has no dispersion, so it binds large fragments too weakly. A star marks what is adsorbed. Each fragment is alone in its cell on a clean face, where a film that grows is crowded and rough. Energies are electronic, with no zero-point energy unless they say so. The slab is Al72Cu66, with its lowest 96 atoms held, in a cell of 1.48 nm² by 30 Å, with a dipole correction. Its k-mesh is 2×2 shifted for structures and 3×3 shifted for energies, which are extrapolated from a Gaussian smearing of 0.2 eV. Each energy had a search for lower electronic states. rev-vdW-DF2's also tested for a magnet, and the other methods have spin only where it found one. Wavenumbers are with the slab held still, so by the reduced mass the stretch of a bond to one of its atoms is too low, by up to about half where that atom is much the lighter. Reactants and products are each at their lowest found, and apart, from runs that aren't among those timed here. Atoms count as bonded within 1.22 times the sum of their covalent radii plus 0.1 Å, and hollows of different stacking aren't told apart.", "search": "The learned potential PET-MAD began 18 scans and 40 guesses with the bonds half made, and refined the lowest, which it also tried at 24 other places. Another learned potential climbed from 32 copies of the lowest tops. DFT tried 3 of the lowest paths, and a lower one may exist. Moves between sites and conformers are taken to be faster than the step. One calculator jumped between all these structures, which is the likely cause of any warning on its trajectory's energy.", "known_errors": ["Against 15 barriers of small molecules on Ru, Rh, Ir and NiAl, derived from measurements (three are those of functionals that match molecular beams, one of them RPBE), the mean absolute error was 0.41 eV (46% of the mean size) in rev-vdW-DF2, 0.50 (55%) in r²SCAN+rVV10, 0.35 (39%) in optB88-vdW and 0.16 (18%) in RPBE. On average rev-vdW-DF2 put the 7 from the gas 0.56 eV (77%) too low, the 5 splittings on the surface 0.29 eV (31%) too low and the 3 recombinations 0.28 eV (22%) too high. In rev-vdW-DF2, 29 differences between them of over 0.2 eV (0.87 on average) were 58% off, and 86% had the right sign. So rev-vdW-DF2 missed our pass mark (0.2 eV and 25%, with differences under 50% off and 85% right in sign). RPBE met it. Trends between faces are barely tested. No measured case had a halogen, a precursor or a large ligand, or was on Mo or a silicide.", "In all 26 whole reactions that were checked against tabulated enthalpies (of metal halides, carbonyls and RuO₄), all four methods put the way from the gaseous precursor to the film too far uphill, by a mean 1.6 to 1.9 eV a molecule (47% to 57% of the mean size). Their spread doesn't show this error, and how it's shared among the steps is unknown.", "A random 162 steps were searched again on PET-MAD alone, about three times as hard and from another seed. In rev-vdW-DF2 its top was over 0.1 eV lower (about 14% of a typical barrier) in 24, and that much higher in 11. Only 10 of the lower ones were converged saddles that lead to the products, and those were at most 0.5 eV lower.", "As a test of the program alone, VASP made r²SCAN+rVV10 single points on the same structures for 1099 steps of smaller fragments without spin. Its barriers differed from our DFT code's by a mean 0.004 eV (0.6% of their mean size), and by at most 0.03."], "outcome": "The top is a saddle that was converged on DFT's forces, with a negative curvature along its mode. DFT relaxations from its two sides gave the structures before and after it. Those could stop at 0.05 eV/Å, so either may be a shelf and no true minimum.", "top_above_the_reactants_eV": {"r²SCAN+rVV10": 1.58, "optB88-vdW": 1.63, "RPBE": 1.54}, "reaction_energy_eV": {"rev-vdW-DF2": 0.38, "r²SCAN+rVV10": 0.63, "optB88-vdW": 0.37, "RPBE": 0.68, "range": "0.31 eV, 60% of their mean size (0.26 eV without RPBE)", "signs": "agree"}, "rates": {"about": "By transition-state theory, at kT/h over the highest in free energy of the top and the two sides, with no tunnelling, diffusion or count of equivalent paths. Where two fragments meet, a constant is per site, and is to be multiplied by both coverages. The adsorbate's atoms vibrate harmonically on a rigid slab, with imaginary modes and those under 50 cm⁻¹ raised to that, which understates the entropy of what is loosely bound.", "°C": [200, 300, 400], "forward": {"rev-vdW-DF2_zero_point_change_to_the_top_eV": -0.03, "rev-vdW-DF2_prefactor_over_the_top_at_300_°C_per_s": "3.5e+13", "log10_rate_constant_per_s": {"rev-vdW-DF2": [-2.4, 0.4, 2.4], "r²SCAN+rVV10": [-3.1, -0.1, 2.0], "optB88-vdW": [-3.6, -0.5, 1.6], "RPBE": [-2.6, 0.3, 2.3], "range": [1.2, 0.9, 0.8], "range_without_RPBE": [1.2, 0.9, 0.8]}}, "backward": {"rev-vdW-DF2_zero_point_change_to_the_top_eV": -0.02, "rev-vdW-DF2_prefactor_over_the_top_at_300_°C_per_s": "2.6e+14", "log10_rate_constant_per_s": {"rev-vdW-DF2": [2.4, 4.6, 6.1], "r²SCAN+rVV10": [4.4, 6.3, 7.5], "optB88-vdW": [1.1, 3.5, 5.2], "RPBE": [5.4, 7.0, 8.2], "range": [4.3, 3.5, 3.0], "range_without_RPBE": [3.3, 2.8, 2.3]}}}, "in_rev-vdW-DF2": {"apart": {"Al(N(CH3)2)(Me-amd)*": "Al to 2 Al and 1 Cu; N to 1 Al (×2); C to 1 Al", "Al(Me-amd)*": "Al to 2 Al and 1 Cu; N to 1 Al (×2); C to 1 Al", "N(CH3)2*": "N to 2 Al"}, "along_the_path": {"before": {"eV_against_the_top_on_the_structures_mesh": -0.92, "parting_Al1–N6_Å": 1.94, "bonded": "Al to 3 Al and 2 Cu; N to 1 Al (×2)"}, "top": {"eV_against_the_top_on_the_structures_mesh": 0.0, "parting_Al1–N6_Å": 3.44, "bonded": "Al to 3 Al and 2 Cu; N to 1 Al (×2)"}, "after": {"eV_against_the_top_on_the_structures_mesh": -0.09, "parting_Al1–N6_Å": 3.7, "bonded": "Al to 3 Al and 2 Cu; N to 1 Al and 1 Cu; N to 1 Al"}}, "at_the_top": {"bonds_to_the_slab_Å": {"Al1–Cu(s)": [2.4, 2.72], "Al1–Al(s)": [2.65, 2.81, 3.04], "N6–Al(s)": [1.89], "N15–Al(s)": [2.06]}, "own_bonds_Å": {"C2–N6": 1.45, "N6–C7": 1.45, "Al1–N15": 2.03, "C11–N15": 1.48, "Al1–C16": 2.45, "N15–C16": 1.41, "C16–C17": 1.49, "Al1–N21": 1.97, "C16–N21": 1.31, "N21–C22": 1.45}, "bader_charge_e": -0.54, "bader_charges_e": {"Al1": 1.32, "C2": 0.33, "N6": -1.32, "C7": 0.34, "C11": 0.3, "N15": -1.48, "C16": 0.9, "C17": 0.02, "N21": -1.38, "C22": 0.34}, "work_function_eV": {"clean": 4.1, "with_it": 3.17}, "d_band_centre_of_the_bonded_atoms_when_clean_eV": -3.58, "largest_move_of_a_slab_atom_Å": 0.4, "wavenumbers_cm-1": "64i 62 70 90 98 106 113 120 132 136 148 167 192 212 226 233 253 258 263 280 285 310 341 439 483 531 555 612 761 925 927 987 1021 1034 1063 1080 1102 1106 1116 1137 1141 1158 1213 1271 1346 1372 1385 1394 1395 1402 1406 1414 1417 1425 1429 1434 1437 1439 1449 1537 2828 2838 2866 2888 2904 2908 2912 2929 2969 2973 2978 2992 3024 3024 3035", "structure_Å": "Al1 0.00 0.00 1.56; C2 2.42 -2.28 3.03; H3 2.87 -1.37 2.61; H4 3.23 -2.92 3.43; H5 1.79 -1.97 3.90; N6 1.64 -2.99 2.03; C7 1.07 -4.19 2.60; H8 0.42 -3.97 3.47; H9 0.46 -4.74 1.86; H10 1.86 -4.89 2.96; C11 -1.92 -2.15 2.86; H12 -1.53 -3.00 2.28; H13 -2.99 -2.35 3.06; H14 -1.38 -2.09 3.82; N15 -1.74 -0.92 2.08; C16 -2.13 0.26 2.75; C17 -3.37 0.38 3.56; H18 -3.19 0.08 4.60; H19 -3.73 1.42 3.56; H20 -4.17 -0.26 3.14; N21 -1.18 1.16 2.62; C22 -1.30 2.53 3.09; H23 -2.13 3.06 2.59; H24 -0.37 3.07 2.86; H25 -1.47 2.56 4.18; Cu(s) -0.25 -0.40 -1.12; Al(s) -2.45 -1.10 0.15; Cu(s) 1.90 0.28 0.12; Al(s) -0.03 1.91 -0.27; Al(s) 1.21 -2.23 0.35"}}, "notes": ["Whatever has over nine atoms other than H is in a wider cell than the rest. Each energy is taken against its own cell's clean slab."], "run_times": ["a search for a fragment's poses with the learned potential PET-MAD (163 atoms): 2,011 s on 16 vCPUs (Intel Xeon).", "a search for a step's saddles with the learned potential PET-MAD (163 atoms): 2,234 s on 16 vCPUs (Intel Xeon).", "rev-vdW-DF2 search for a saddle and its ends in our DFT code, with the learned potential PET-MAD choosing the steps, 2 runs (163 atoms): 243 to 5,621 s each on 16 vCPUs (AMD EPYC, Intel Xeon).", "rev-vdW-DF2 relaxation of a slab in our DFT code (138 atoms): 83 s on 16 vCPUs (AMD EPYC).", "rev-vdW-DF2 single point on a slab in our DFT code, with a search for lower electronic states, 3 runs (138 to 163 atoms): 58 to 1,643 s each on 16 vCPUs (AMD EPYC, Intel Xeon).", "r²SCAN+rVV10 single point on a slab in our DFT code, with a search for lower electronic states, 2 runs (138 to 163 atoms): 311 to 317 s each on 16 vCPUs (AMD EPYC).", "optB88-vdW single point on a slab in our DFT code, with a search for lower electronic states, 2 runs (138 to 163 atoms): 119 to 238 s each on 16 vCPUs (AMD EPYC, Intel Xeon).", "RPBE single point on a slab in our DFT code, with a search for lower electronic states, 2 runs (138 to 163 atoms): 77 to 166 s each on 16 vCPUs (AMD EPYC, Intel Xeon).", "searches for saddles and their ends with a learned potential, and not DFT (163 atoms): 31 s on one shared H100.", "rev-vdW-DF2 force constants of an adsorbate by finite differences in our DFT code, 5 runs (163 atoms): 972 to 2,197 s each on 16 vCPUs (AMD EPYC, Intel Xeon)."]}